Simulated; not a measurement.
{"formula": "Y2Mg3Ga2", "space_group": "C2/m", "property": "plasma frequency and Fermi velocity", "method": {"name": "r²SCAN", "program": "The DFT code and BoltzTraP2 26.3.1", "known_error": "In our tests on 28 metals, its plasma frequencies missed the measured ones by 13% in the median and were mostly too high, most of all in the magnets Fe and FeSn, at 1.7 and 2.6 times the measured."}, "notes": ["BoltzTraP2 interpolated the bands from 988 irreducible k-points. The sums over the Fermi surface are at 300 K, without spin–orbit coupling. The plasma frequency is Drude's, unscreened. All electrons are taken to have one mean free path λ, which isn't calculated. Correlations that make electrons heavier are left out."], "values": {"plasma_frequency_eV": 3.65, "rms_fermi_velocity_1e5_m_per_s": 4.3, "resistivity_times_mean_free_path_1e-16_ohm_m2": 17.3, "lowest_plasma_frequency_eV": 2.84, "highest_plasma_frequency_eV": 4.13, "resistivity_times_mean_free_path_along_best_axis_1e-16_ohm_m2": 13.5, "resistivity_times_mean_free_path_along_worst_axis_1e-16_ohm_m2": 26.4}, "structure": {"cell": {"a": 10.743, "b": 4.322, "c": 7.099, "beta": 97.31}, "sites": [["Y", "4i", 0.3733, 0, 0.644], ["Mg", "2a", 0, 0, 0], ["Mg", "4i", 0.3192, 0, 0.1417], ["Ga", "4i", 0.0875, 0, 0.6388]], "relaxed_in": "r²SCAN", "starting_structure": "a calculated one from the Alexandria database"}, "ground_state": {"method": "r²SCAN", "program": "dft", "energy_above_hull_meV_per_atom": 88, "magnetic_order": "none"}, "notes_on_the_results": {"notes": ["The plasma frequency is 4.13 eV along b, 3.85 at 21° from [101] and 2.84 at 2° from [10−1], with a root mean square of 3.65. On their own k-mesh, these sums have 0.64 states per eV and atom at the Fermi level.", "The resistivity times λ is 13.5 × 10⁻¹⁶ Ω m² along b, 16.3 at 26° from [101] and 26.4 at 3° from [10−1], with a harmonic mean of 17.3."]}, "run_times": {"this_property": ["r²SCAN single point with band energies, 5 runs (7 atoms, 288 k-points): from 8 s (bands at 164 k-points) to 18 s (bands at 988 k-points) on 16 vCPUs (AMD EPYC), summing to 56 s.", "BoltzTraP2, band interpolation and Boltzmann transport, 3 runs (7 atoms): from 3 s (5 bands, 164 irreducible k-points) to 8 s (6 bands, 988 irreducible k-points) on 4 vCPUs (AMD EPYC), summing to 15 s.", "Together these used 16 vCPU-minutes."]}}